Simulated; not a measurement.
{"formula": "ScZrTiIn", "space_group": "P4/nmm", "property": "a calculation that gave no result", "of": {"calculation": "magnetocrystalline anisotropy", "settings": {"functional": "r2SCAN", "self-consistent": false}}, "method": {"name": "magnetocrystalline anisotropy, for the crystal as relaxed in r²SCAN", "program": "dft"}, "notes": ["The remaining notes are on the crystal's structure and ground state.", "r²SCAN can give a metal moments that are too large, or that the real one lacks, and can choose the wrong order."], "caution": "The crystal's structure or ground state is in some doubt; see the notes after the results.", "structure": {"origin_choice": 2, "cell": {"a": 4.313, "c": 9.139}, "sites": [["Sc", "2a", 0.75, 0.25, 0], ["Zr", "2c", 0.25, 0.25, 0.2654], ["Ti", "2b", 0.75, 0.25, 0.5], ["In", "2c", 0.25, 0.25, 0.7371]], "relaxed_in": "r²SCAN", "starting_structure": "a calculated one from the Alexandria database"}, "ground_state": {"method": "r²SCAN", "program": "dft", "energy_above_hull_meV_per_atom": 97, "magnetic_order": "antiferromagnetic"}, "notes_on_the_results": {"notes": ["The anisotropy is not settled, since the spins' response to spin–orbit coupling could not be solved.", "The remaining notes are on the crystal's structure and ground state.", "In its magnetic order, a distortion strains the crystal by up to 0.7% and shifts atoms by up to 0.03 Å, which is averaged out in the structure that is given."]}, "run_times": {"this_calculation": ["r²SCAN single point with force-theorem magnetic anisotropy, stopped by an error (16 atoms, 108 k-points, spin-polarised): 99 s on 16 vCPUs (Intel Xeon)."]}}